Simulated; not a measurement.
{"formula": "KPa(PO4)2", "space_group": "P-3", "property": "band gap", "method": {"name": "HSE06, without phonons or spin–orbit coupling, but for the values that name the coupling", "program": "dft", "known_error": "In our three tests on gaps that end in an empty f level, HSE06 without spin–orbit coupling lay 0 to 1.1 eV above the measured optical gap."}, "notes": ["The change that spin–orbit coupling makes to the gap is from HSE06 made self-consistent with it.", "The remaining notes are on the crystal's structure and ground state.", "Few compounds of Pa have been made, so a missing competing phase is likelier than usual."], "values": {"band_gap_eV": 4.46, "gap_type": "direct", "valence_top_at": "Γ", "conduction_bottom_at": "Γ", "least_direct_gap_eV": 4.46, "band_gap_with_spin_orbit_eV": 4.29, "least_direct_gap_with_spin_orbit_eV": 4.29}, "structure": {"cell": {"a": 5.214, "c": 8.404}, "sites": [["K", "1a", 0, 0, 0], ["Pa", "1b", 0, 0, 0.5], ["P", "2d", "1/3", "2/3", 0.2691], ["O", "2d", "1/3", "2/3", 0.0935], ["O", "6g", 0.0922, 0.3665, 0.3435]], "relaxed_in": "r²SCAN", "starting_structure": "a calculated one from the Alexandria database"}, "ground_state": {"method": "r²SCAN", "program": "dft", "energy_above_hull_meV_per_atom": 13, "band_gap_eV": 2.89, "band_gap_with_spin_orbit_eV": 2.73, "magnetic_order": "none"}, "notes_on_the_results": {"notes": ["The conduction bands are as low at A, to within 0.01 eV."]}, "run_times": {"this_property": ["HSE06 single point with band energies (12 atoms, 48 k-points, bands at 2 k-points): 22 s on 16 vCPUs (AMD EPYC).", "HSE06 single point (12 atoms, 32 k-points): 28 s on 16 vCPUs (Intel Xeon).", "HSE06+SOC single point (12 atoms, 32 k-points): 98 s on 16 vCPUs (Intel Xeon).", "Together these used 39 vCPU-minutes."]}}